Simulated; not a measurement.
{"formula": "HgUBr6", "space_group": "P-1", "property": "orbital make-up of the electronic states", "method": {"name": "r²SCAN+U (U = 1 eV on uranium), with Löwdin's projections of the states", "program": "dft", "known_error": "We haven't tested it with a U on an f shell, and without a U another choice of orbitals often changes a share by 10 to 60% of itself, and typically moves a centre by 0.1 eV, or by 0.3 for an early metal's d and 0.7 for a metal's p."}, "notes": ["The DFT code projects the states on free atoms' orbitals, made orthogonal by Löwdin's method, and our own script averages over energy, so counts and shares are approximate.", "A shell's centre is the mean energy of the middle 80% of its filled states, over all its element's atoms, and its marks are the means around their 10% and 90% points. Its count includes its share of the bonds, so a formally empty shell has one too.", "The U lowers the filled states of the shell that it acts on and raises the empty ones, so these figures depend on its size.", "In reality the 5f states of U are much changed by spin–orbit coupling and by correlation, which are left out, so their figures are only a rough guide.", "The shares of the highest filled and the lowest empty state are means over any states that are degenerate with them. Those within 0.3 eV can differ, since a flatter band nearby can outweigh that state.", "The rest of the states lies in shells that aren't named, such as most elements' outer s, or in no orbital, as between the atoms. Most metals' empty p shells aren't projected on, so their neighbours' counts and shares take in part of that weight.", "The d shell of U is wide enough to take in part of the neighbours' states, so its weight in the filled states can be too high.", "These states are calculated without spin–orbit coupling, which would split Br 4p and Hg 5d.", "The remaining notes are on the crystal's structure and ground state.", "The ground state's moments on uranium are the spins alone, without the orbital moments that spin–orbit coupling brings. The real moments on uranium, and their order, may be quite different, or they may vanish.", "In our tests on UO₂, CeO₂ and CeF₃, the gap in r²SCAN+U was about 1 to 3 eV too narrow (against the measured gaps in Chen and Kaltsoyannis, J. Phys. Chem. C 126, 11426, 2022; Lukens et al., Chemical Science, 2023; and Itoh et al., Journal of Luminescence, 2009).", "With spin–orbit coupling a gap in r²SCAN+U is usually too narrow, so it needn't be nearer the real one than the gap without.", "r²SCAN+U can choose the wrong magnetic order, or give one to a crystal that really has none."], "caution": "The crystal's structure or ground state is in some doubt; see the notes after the results.", "values": {"filled_shells": {"Hg 5d": {"electrons_per_atom": 10.0, "centre_eV": -5.99, "lower_mark_eV": -6.5, "upper_mark_eV": -5.0}, "U 6d": {"electrons_per_atom": 2.2, "centre_eV": null, "lower_mark_eV": null, "upper_mark_eV": -1.3}, "U 5f": {"electrons_per_atom": 2.8, "centre_eV": -0.55, "lower_mark_eV": -1.6, "upper_mark_eV": 0.0}, "Br 4p": {"electrons_per_atom": 5.3, "centre_eV": -1.7, "lower_mark_eV": -3.3, "upper_mark_eV": -0.7}}, "shares_within_0.3_eV_of_the_valence_band_top_percent": {"U 5f": 72, "Br 4p": 26, "Hg 5d": 1, "the rest": 1}, "shares_within_0.3_eV_of_the_conduction_band_bottom_percent": {"U 5f": 73, "Br 4p": 14, "U 6d": 2, "the rest": 11}, "shares_of_the_highest_filled_state_percent": {"U 5f": 66, "Br 4p": 31, "Hg 5d": 1, "the rest": 2}, "shares_of_the_lowest_empty_state_percent": {"U 5f": 65, "Br 4p": 13, "U 6d": 3, "Hg 5d": 1, "the rest": 18}}, "structure": {"cell": {"a": 6.785, "b": 7.021, "c": 7.371, "alpha": 93.69, "beta": 112.77, "gamma": 118.13}, "sites": [["Hg", "1a", 0, 0, 0], ["U", "1g", 0, 0.5, 0.5], ["Br", "2i", 0.17, 0.9342, 0.76], ["Br", "2i", 0.1796, 0.7383, 0.2596], ["Br", "2i", 0.4697, 0.5754, 0.743]], "relaxed_in": "r²SCAN+U (U = 1 eV on uranium)", "starting_structure": "a calculated one from the Alexandria database"}, "ground_state": {"method": "r²SCAN+U", "program": "dft", "energy_above_hull_meV_per_atom": 49, "magnetic_order": "antiferromagnetic", "kind_of_order_is_decided_in_this_method": false}, "notes_on_the_results": {"notes": ["Part of U 6d lies far down, among the s bands, which pull its lower mark down to −14.0 eV, and can pull its centre too, which comes out at −3.98 eV, so neither is given as a value.", "Energies are from the valence-band top, and states are counted down to −12 eV, or −17 for Hg 5d, U 6d and Br 4p. A shell may have gaps between its marks, so its centre is a mean and needn't be a level. Weight in a distant band can pull a mark far out, and the centre too.", "The remaining notes are on the crystal's structure and ground state.", "The crystal's relaxation began in space group R-3 with 8 atoms in the primitive cell, and didn't keep that symmetry.", "The magnetic order is undecided, since the orders that were compared may have ended in different structures or states.", "Against the structure on which the magnetic orders were first compared, the lowest one's relaxation strains the crystal by up to 6.1% and shifts atoms by up to 0.17 Å.", "The electrons with a U may settle in several states, and this is the lowest that a search found in this cell. An order of f orbitals can distort a crystal far more here than it really does."]}, "run_times": {"this_property": ["r²SCAN+U single point with density of states (16 atoms, 48 k-points, 336-point k-mesh for the density of states, spin-polarised): 2.5 min on 16 vCPUs (Intel Xeon)."]}}